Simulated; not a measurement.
{"formula": "InGa3O6", "space_group": "P-1", "property": "point defect", "of": {"defect": "Si on Ga's site", "site": ["Ga", "2i", 0.1081, 0.1729, 0.7089]}, "method": {"name": "HSE06 supercell at one k-point, with the atoms held where r²SCAN left them after a search in PBEsol, and corrected for its size", "program": "VASP 6.6.1, with our DFT code for the band gap and the permittivities, and pydefect 0.10.1 for the correction", "known_error": "Twenty donors' levels were 0.13 eV from measured ones on average, but the eight deeper than 0.1 eV were 0.3 off and the worst 1.2."}, "notes": ["A DX centre isn't ruled out, since the search has missed that deep state of charge −1 in other such donors. Only the nearest neighbours are listed, so longer bonds may be left out.", "The remaining notes are on the crystal's structure and ground state.", "The gap in r²SCAN is typically 20 to 30% too narrow, by our tests."], "caution": "Some of these results are doubtful; see the notes after them.", "values": {"host_band_gap_eV": 3.76, "stable_charges": [1, 0], "transition_levels": [{"charges": "+1/0", "above_valence_band_eV": 3.73, "below_conduction_band_eV": 0.03, "kind": "shallow donor"}]}, "structure": {"cell": {"a": 6.289, "b": 6.498, "c": 6.677, "alpha": 72, "beta": 61.95, "gamma": 75.79}, "sites": [["In", "2i", 0.0768, 0.3118, 0.195], ["Ga", "2i", 0.1081, 0.1729, 0.7089], ["Ga", "2i", 0.4052, 0.8117, 0.2941], ["Ga", "2i", 0.4222, 0.6883, 0.8169], ["O", "2i", 0.0628, 0.6664, 0.0614], ["O", "2i", 0.1295, 0.9665, 0.2635], ["O", "2i", 0.2392, 0.3233, 0.4042], ["O", "2i", 0.3013, 0.6778, 0.6035], ["O", "2i", 0.3683, 0.0101, 0.7688], ["O", "2i", 0.4555, 0.3527, 0.9321]], "relaxed_in": "r²SCAN", "starting_structure": "an ordered model of a disordered alloy, made by putting other elements into a structure from the Materials Project or the Crystallography Open Database and relaxing it with the learned potential PET-OMat"}, "ground_state": {"method": "r²SCAN", "program": "our DFT code", "energy_above_hull_meV_per_atom": 12, "magnetic_order": "none"}, "notes_on_the_results": {"notes": ["Charges from +1 to −1 were calculated, in a supercell of 80 atoms whose images lie 9.7 Å apart. There, at one mean-value k-point, away from Γ, VASP relaxed ten defect structures with PBEsol, and then, with r²SCAN, the best at each charge that the defect held. A relaxation stops, often at its first step in the second functional, once it is predicted to gain under 4 meV more in the first or 8 meV in the second, and that gain is counted. One that runs out of steps may have up to 50 meV left. The size correction (after Kumagai and Oba) uses a static permittivity of 9.4 to 12.1 by axis. Of three sites it is on the one that is lowest at a charge of +1, by 0.06 and 0.72 eV in PBEsol. Its other charges were started only there, and on another site its levels may differ.", "VASP then ran HSE06 on two of the defect's structures and on the perfect cell, with the atoms held. Those are the states that were stable in r²SCAN or might become so, and the hybrid hasn't tested any other charge. The valence-band top is the perfect cell's highest level, moved by r²SCAN's step from its k-point to the true top, and the gap of 3.8 eV is HSE06's by our DFT code.", "As the Fermi level rises through the gap, the defect's charge goes from +1 to 0. (+1/0) is shallow: no deeper state of its electron was found, and a hydrogen-like model with a calculated band mass of 0.25 free-electron masses binds it by roughly 0.03 eV. No negative state was found to be stable in the gap.", "Counting from the valence-band top, the study from r²SCAN's energies, in the same gap, has (+1/0) shallow, about 0.03 eV from the conduction-band bottom by a hydrogen-like model.", "At a charge of +1, it has 4 O at 1.66 Å, where Ga had 4 O at 1.83 to 1.87 Å.", "In HSE06 some of the charge is in a band at a charge of 0, so that state is left out.", "These further numbers aren't settled. A state at a charge of 0 isn't counted, since some of the charge is in a band. If it is counted, then by HSE06's own states, at +1 and 0, (+1/0) lies 0.65 eV inside the conduction band. The energy of so spread an electron depends on the cell. At its one k-point, the perfect crystal's lowest empty level lies 0.97 eV above the conduction-band bottom, and the electron gains up to 0.14 eV by exchange with itself.", "A shallow level's depth isn't the hybrid's own, since the model takes its mass and permittivity from the study in r²SCAN. HSE06 often makes so wide a gap too narrow, by a few tenths of an eV or, in the widest, by over 2 eV, so levels may lie further from one edge or both than is given, and one just inside the true gap may be missed."]}, "run_times": {"this_property": ["Our DFT code, r²SCAN single point (20 atoms, 48 k-points): 10 s on 4 vCPUs (AMD EPYC).", "Our DFT code, HSE06 single point with band energies (20 atoms, 48 k-points, bands at 3 k-points): 2.9 min on 16 vCPUs (AMD EPYC).", "Our DFT code, r²SCAN single point with band energies (20 atoms, 100 k-points, bands at 4 k-points): 9 s on 16 vCPUs (AMD EPYC).", "Our DFT code, r²SCAN DFPT Γ-point phonons, permittivity and Born charges with their ground state (20 atoms, 80 k-points, 80-point k-mesh for the density and further k-points of its own for the field's response): 2.5 min on 16 vCPUs (AMD EPYC).", "pydefect, finite-size charge corrections, 10 runs: 2 to 3 s each on 4 vCPUs, summing to 25 s.", "Its runs, timed or not, include those on the perfect crystal, and the semilocal search for the defect's structures."]}}